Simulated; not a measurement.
{"formula": "PtAg6Au5", "space_group": "Immm", "property": "Mössbauer parameters", "of": {"nucleus": "197Au"}, "method": {"name": "r²SCAN", "program": "dft", "known_error": "Those of linear gold(I) were 11 to 38% too small, and those of square-planar gold(III) up to 1.9 mm/s off, most of all where the measured one is near zero."}, "notes": ["Spin–orbit coupling is left out, which can move the gradients at and beside Pt and Au. In our tests it moved some heavy elements' by next to nothing, and Bi's in Bi₂Se₃ by over half."], "caution": "Some of these results are doubtful; see the notes after them.", "structure": {"cell": {"a": 4.06, "b": 8.333, "c": 12.135}, "sites": [["Pt", "2a", 0, 0, 0], ["Ag", "4h", 0, 0.2523, 0.5], ["Ag", "8l", 0, 0.2486, 0.1657], ["Au", "2d", 0.5, 0, 0.5], ["Au", "4i", 0, 0, 0.3329], ["Au", "4j", 0.5, 0, 0.1645]], "relaxed_in": "r²SCAN", "starting_structure": "a calculated one from the Alexandria database"}, "values": {"sites": {"Au1": {"isomer_shift_mm_per_s": null, "quadrupole_splitting_mm_per_s": 0.76, "Vzz_1e21_V_per_m2": 7.12, "asymmetry": 0.01, "Vzz_axis": "along b"}, "Au2": {"isomer_shift_mm_per_s": null, "quadrupole_splitting_mm_per_s": 0.88, "Vzz_1e21_V_per_m2": 8.26, "asymmetry": 0.03, "Vzz_axis": "along b"}, "Au3": {"isomer_shift_mm_per_s": null, "quadrupole_splitting_mm_per_s": 1.07, "Vzz_1e21_V_per_m2": 10.1, "asymmetry": 0.08, "Vzz_axis": "along b"}}}, "ground_state": {"method": "r²SCAN", "program": "dft", "energy_above_hull_meV_per_atom": 5, "magnetic_order": "none"}, "notes_on_the_results": {"notes": ["The parameters are for atoms at rest. Velocities are for the γ ray of 77.3 keV. The splitting has the sign of eQVzz, for the ground level's tabulated quadrupole moment Q of +547 mb (Stone, IAEA, INDC(NDS)-0833, 2021). A site's number counts its element's sites in the structure's order.", "At Au1 the isomer shift comes out as +0.55 mm/s.", "At Au1, a coarser mesh of k-points changes the quadrupole splitting by 0.10 mm/s.", "At Au2 the isomer shift comes out as +0.68 mm/s.", "At Au2, a coarser mesh of k-points changes the quadrupole splitting by 0.05 mm/s.", "At Au3 the isomer shift comes out as +0.66 mm/s.", "By Löwdin's projections in the DFT code, Au1's d orbitals hold 9.79 electrons, and dxy + dx²−y² − (dxz + dyz)/2 − dz² is −0.01, with z along the axis of Vzz; Au2's d orbitals hold 9.79 electrons, and dxy + dx²−y² − (dxz + dyz)/2 − dz² is −0.02, with z along the axis of Vzz; Au3's d orbitals hold 9.77 electrons, and dxy + dx²−y² − (dxz + dyz)/2 − dz² is −0.02, with z along the axis of Vzz. These counts move charge from anions to cations, so they compare only between sites with like neighbours, and to about 0.03 electron. A positive imbalance makes Vzz more positive, but uneven p orbitals, which aren't counted, often outweigh it.", "The isomer shift is against a source in Pt, from the density at the nucleus by a straight line that is fitted to the measured shifts of 12 sites. It misses those by nearly a fifth of their range, so the shift isn't given as a value."]}, "run_times": {"this_property": ["r²SCAN single point with electric field gradients (12 atoms, 1,080 k-points): 92 s on 4 vCPUs (Intel Xeon).", "r²SCAN single point with electric field gradients on a coarser k-mesh as a check (12 atoms, 432 k-points): 36 s on 4 vCPUs (Intel Xeon).", "r²SCAN single point (12 atoms, 432 k-points): 52 s on 4 vCPUs (AMD EPYC).", "Together these used 12 vCPU-minutes."]}}